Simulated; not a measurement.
{"material": "amorphous SiO₂/largely crystalline HfO₂ with an oxide layer of 75% Sm and 25% Ga", "family": "dipole layers between amorphous silica and largely crystalline hafnia", "design": {"dopant": "Sm", "codopant": "Ga", "share": 25}, "added_cations_1e14_per_cm2": {"Ga": 1.81, "Sm": 5.44}, "method": "Learned potentials made this structure. NEP89 quenched the two films, and PET-MAD relaxed them, and then, with every mass set to 25 u, melted the middle of the stack at 5000 K, held it at 3200 K for 4.5 ps, cooled it to 1400 K in 9 ps and then to 100 K, and relaxed it. r²SCAN in our DFT code at 500 eV (PAW, Γ point, dipole correction) then relaxed it for up to 12 steps, towards 0.12 eV/Å. Atoms tagged 0 stayed where the potentials put them, and those tagged 2 moved as one body. The undoped stacks' and crystalline oxides' values were calculated beforehand in our DFT code, with the same PAW files. A threshold shift is the vacuum step of a blank, which is the same stack with a layer of HfO₂, less this stack's. The learned potential is poor for open 4f shells, so it melted Y in place of Sm, and only the DFT relaxation tells the two apart. There Sm is trivalent, with its 4f electrons held in the core, so their levels are left out of the gap.", "check_against_measurements": "This method missed its check: for six elements, differences between mean shifts were 0.32 V off, where 0.25 was allowed and predicting no change gives 0.44. That supports a large change's direction, and not its size. The other quantities are unchecked. No measured shift was compared for Ga. No measured shift was compared for Sm.", "limits": "There is no silicon channel, gate metal or fixed charge, and the layer was put at the interface by hand. The potentials have no explicit long-range electrostatics. PET-MAD's energies favour large dipoles more than r²SCAN's do, so it probably exaggerates differences between layers. The slab's free faces can set its gap. The melt's height is fixed by an assumed volume for each oxide, which the added thickness mostly repeats.", "note": "This is one small glass. Its step scatters from glass to glass by 0.6 to 1.2 V, depending on the layer, so only the mean of many is a prediction. A state's shares are as our DFT code divides it among the atoms, and another division would give other shares.", "caution": "Some of these results are doubtful; see the notes after them.", "zero_of_the_shifts": "The blank only adds HfO₂ to HfO₂, which should shift nothing, yet its vacuum step lies 0.26 ± 0.05 V from that of the stack with no layer, for an unknown cause. So the zero of these shifts is unsure by about that much, and those from the blank were mostly more negative than the measured ones.", "threshold_shift_of_all_cells_V": {"mean": -0.354, "standard_error": 0.072, "cells": 126, "mean_from_the_stack_with_no_layer": -0.102}, "r2SCAN": {"vacuum_step_hafnia_less_silica_eV": -1.738, "slab_gap_eV": 3.875, "highest_filled_state_shares": {"Si": 0.03, "O": 0.95, "Hf": 0.0, "Sm": 0.02, "Ga": 0.0}, "lowest_empty_state_shares": {"Si": 0.0, "O": 0.39, "Hf": 0.61, "Sm": 0.0, "Ga": 0.0}, "threshold_shift_V": 0.21, "largest_force_left_eV_per_angstrom": 0.116, "dopants": {"Ga": {"effective_coordination_number": 3.97, "oxygen_bond_angstrom": 1.857, "share_of_its_oxygens_on_Si": 0.38, "share_of_its_oxygens_on_Hf": 0.62}, "Sm": {"effective_coordination_number": 5.9, "oxygen_bond_angstrom": 2.343, "share_of_its_oxygens_on_Si": 0.41, "share_of_its_oxygens_on_Hf": 0.63}}, "Si_O_Si_bridges": 42, "oxygens_on_one_Si": 12, "O_O_bonds": 0}, "structure_from_the_learned_potentials": {"cell_angstrom": [10.5, 10.5, 29.0], "elements": "Si O O O O O O O O O Si O Si O O Si Si Si O O O O Si O O O O O Si O O Si O O O Si Si O O O O O O O O Si O Si O O Si Si Si O Si Si Si Si O O Si O O Si O O O Si O O Si O O O Hf Hf Hf O O Hf Hf O O O O Hf O O O Hf O O Hf O O O Hf O O Hf Hf Hf O Hf O O O O Hf O Hf O O O Hf Hf O O O O Hf O Hf O Hf O O O O Hf O O O O O O O Hf O O O O Hf Hf O O Sm O O Sm O Ga O Sm Ga O Sm Sm O Sm O O O O", "tags": "10111111100010110000100100100100111111000100100010111111100011001100011121121111111122221112121212122121122122222111212221212212122211211121122211111111111111111111", "positions_angstrom": [[6.701, 4.352, 11.467], [1.604, 3.578, 8.506], [8.975, 1.72, 9.368], [2.456, 3.018, 11.012], [7.742, 3.079, 11.26], [8.133, 9.766, 9.779], [7.306, 0.168, 12.24], [5.791, 4.728, 10.185], [5.591, 9.578, 10.463], [5.848, 6.997, 8.868], [1.526, 3.075, 6.973], [8.261, 9.441, 5.241], [9.208, 2.457, 10.764], [1.726, 1.472, 6.907], [9.693, 6.928, 12.169], [2.224, 6.704, 10.817], [8.939, 3.014, 5.888], [4.393, 4.19, 6.915], [9.164, 0.213, 7.364], [5.529, 4.785, 5.856], [4.047, 1.212, 10.179], [5.599, 0.946, 6.07], [9.341, 0.075, 5.747], [8.086, 7.688, 14.766], [7.541, 5.536, 7.426], [2.897, 3.779, 6.309], [5.817, 4.006, 12.747], [0.413, 10.182, 5.485], [8.28, 0.438, 8.685], [2.05, 0.729, 12.029], [4.138, 5.215, 8.147], [7.196, 8.347, 5.874], [10.295, 3.603, 10.492], [7.511, 8.226, 11.722], [0.556, 10.212, 10.135], [0.546, 0.235, 11.711], [1.557, 9.198, 9.364], [7.614, 5.634, 11.872], [1.435, 9.415, 7.725], [3.192, 10.084, 5.837], [8.231, 4.339, 5.184], [9.905, 1.442, 11.809], [5.116, 2.912, 7.61], [6.744, 0.899, 8.4], [8.405, 6.792, 9.626], [7.1, 5.345, 5.866], [7.702, 2.66, 6.911], [7.386, 6.855, 8.37], [3.047, 9.362, 9.958], [7.171, 6.848, 5.186], [1.37, 3.799, 10.108], [4.857, 5.852, 9.439], [3.273, 1.697, 11.558], [9.733, 9.763, 16.14], [4.357, 10.228, 9.66], [8.422, 6.946, 11.241], [7.085, 9.643, 11.027], [1.708, 10.411, 6.469], [7.702, 8.119, 7.403], [9.097, 1.572, 5.096], [2.249, 6.161, 13.835], [2.277, 6.958, 12.428], [4.488, 10.1, 8.066], [6.295, 1.896, 7.208], [1.311, 7.685, 9.885], [4.374, 1.767, 12.706], [5.653, 8.899, 5.891], [4.717, 10.113, 6.457], [10.487, 3.394, 6.398], [1.539, 5.318, 10.503], [10.286, 6.416, 19.185], [3.794, 6.576, 10.385], [4.714, 5.982, 23.904], [3.662, 5.778, 19.77], [7.728, 3.773, 15.977], [6.153, 9.485, 22.377], [2.45, 4.136, 19.64], [4.634, 6.388, 16.576], [3.651, 2.491, 19.994], [7.686, 0.852, 19.849], [2.54, 0.694, 19.713], [9.216, 0.247, 18.719], [7.46, 0.47, 14.953], [9.364, 7.762, 19.408], [2.272, 5.984, 23.853], [0.902, 2.484, 22.372], [9.964, 9.484, 23.904], [5.038, 0.735, 22.086], [6.715, 9.554, 20.159], [8.196, 0.27, 16.745], [3.937, 0.902, 17.907], [10.287, 7.734, 22.089], [5.115, 9.722, 18.09], [5.039, 7.733, 22.09], [9.283, 5.099, 16.027], [10.288, 4.235, 22.088], [6.612, 7.416, 16.073], [2.272, 2.484, 23.845], [8.217, 3.44, 14.154], [8.818, 4.232, 23.481], [6.155, 2.484, 22.382], [7.708, 4.173, 19.81], [9.964, 5.983, 23.904], [7.315, 7.744, 19.428], [4.045, 9.864, 19.901], [5.038, 4.232, 22.09], [2.314, 0.731, 21.89], [5.175, 7.774, 18.878], [0.903, 5.985, 22.378], [2.272, 9.487, 23.85], [3.566, 4.231, 23.478], [7.523, 2.486, 23.86], [7.566, 4.229, 21.897], [6.51, 0.924, 18.128], [5.165, 5.688, 18.358], [10.408, 2.259, 18.497], [7.566, 0.739, 21.897], [1.23, 0.84, 18.126], [7.565, 7.733, 21.896], [4.713, 9.483, 23.901], [3.566, 0.732, 23.476], [8.91, 2.54, 19.891], [6.152, 5.982, 22.38], [0.992, 5.98, 20.214], [3.567, 7.732, 23.479], [7.523, 9.487, 23.85], [3.52, 5.192, 14.102], [2.316, 4.235, 21.891], [1.322, 9.499, 20.136], [8.817, 7.733, 23.48], [9.966, 2.482, 23.901], [10.287, 0.733, 22.086], [0.069, 9.666, 12.776], [6.531, 3.982, 18.125], [4.713, 2.481, 23.904], [6.341, 2.475, 20.225], [1.108, 2.458, 20.226], [5.014, 2.464, 18.496], [7.523, 5.985, 23.852], [2.745, 8.685, 17.723], [6.542, 5.91, 20.197], [2.315, 7.733, 21.895], [0.903, 9.484, 22.376], [8.818, 0.733, 23.48], [2.182, 7.162, 15.182], [8.871, 2.305, 17.0], [3.056, 7.901, 19.851], [0.586, 6.867, 17.836], [0.834, 5.37, 14.11], [6.412, 1.872, 13.463], [9.262, 5.167, 19.139], [5.186, 4.584, 14.436], [3.883, 4.053, 18.012], [0.398, 9.242, 17.97], [3.472, 7.841, 16.268], [1.111, 3.869, 18.031], [8.746, 9.488, 13.754], [0.852, 5.314, 16.338], [7.115, 6.492, 17.761], [9.011, 5.645, 13.848], [6.663, 5.555, 15.099], [5.786, 3.081, 15.41], [7.196, 9.019, 17.533], [5.025, 8.89, 16.121]]}, "structure_after_r2SCAN": {"cell_angstrom": [10.5, 10.5, 29.0], "elements": "Si O O O O O O O O O Si O Si O O Si Si Si O O O O Si O O O O O Si O O Si O O O Si Si O O O O O O O O Si O Si O O Si Si Si O Si Si Si Si O O Si O O Si O O O Si O O Si O O O Hf Hf Hf O O Hf Hf O O O O Hf O O O Hf O O Hf O O O Hf O O Hf Hf Hf O Hf O O O O Hf O Hf O O O Hf Hf O O O O Hf O Hf O Hf O O O O Hf O O O O O O O Hf O O O O Hf Hf O O Sm O O Sm O Ga O Sm Ga O Sm Sm O Sm O O O O", "tags": "10111111100010110000100100100100111111000100100010111111100011001100011121121111111122221112121212122121122122222111212221212212122211211121122211111111111111111111", "positions_angstrom": [[6.704, 4.312, 11.419], [1.604, 3.578, 8.506], [8.997, 1.705, 9.364], [2.55, 3.333, 10.996], [7.693, 2.991, 11.224], [8.076, 9.734, 9.75], [7.403, -0.072, 12.243], [5.768, 4.737, 10.18], [5.493, 9.909, 10.518], [5.848, 6.997, 8.868], [1.526, 3.075, 6.973], [8.261, 9.441, 5.241], [9.196, 2.411, 10.776], [1.726, 1.472, 6.907], [9.379, 7.334, 12.231], [2.162, 6.736, 10.74], [8.939, 3.014, 5.888], [4.393, 4.19, 6.915], [9.164, 0.213, 7.364], [5.529, 4.785, 5.856], [3.874, 1.41, 9.972], [5.599, 0.946, 6.07], [9.341, 0.075, 5.747], [8.105, 7.559, 14.797], [7.541, 5.536, 7.426], [2.897, 3.779, 6.309], [5.862, 4.053, 12.732], [0.413, 10.182, 5.485], [8.28, 0.438, 8.685], [1.993, 1.043, 11.91], [4.138, 5.215, 8.147], [7.196, 8.347, 5.874], [10.322, 3.534, 10.563], [7.006, 8.001, 11.388], [0.526, 10.315, 10.117], [0.581, 0.316, 11.698], [1.529, 9.288, 9.365], [7.758, 5.511, 11.731], [1.435, 9.415, 7.725], [3.192, 10.084, 5.837], [8.231, 4.339, 5.184], [9.798, 1.372, 11.859], [5.116, 2.912, 7.61], [6.744, 0.899, 8.4], [8.46, 6.78, 9.576], [7.1, 5.345, 5.866], [7.702, 2.66, 6.911], [7.386, 6.855, 8.37], [3.003, 9.492, 9.984], [7.171, 6.848, 5.186], [1.34, 3.887, 10.076], [4.843, 5.863, 9.428], [3.262, 1.918, 11.419], [9.686, 9.673, 16.014], [4.27, 10.395, 9.618], [8.254, 6.988, 11.17], [6.98, 9.573, 10.96], [1.708, 10.411, 6.469], [7.702, 8.119, 7.403], [9.097, 1.572, 5.096], [2.214, 6.041, 13.719], [2.242, 6.905, 12.36], [4.488, 10.1, 8.066], [6.295, 1.896, 7.208], [1.273, 7.795, 9.901], [4.401, 1.852, 12.516], [5.653, 8.899, 5.891], [4.717, 10.113, 6.457], [10.487, 3.394, 6.398], [1.339, 5.445, 10.338], [10.251, 6.142, 19.073], [3.73, 6.577, 10.324], [4.666, 5.773, 23.832], [3.675, 5.495, 19.706], [7.71, 3.624, 15.939], [6.105, 9.276, 22.305], [2.413, 3.902, 19.573], [4.563, 6.185, 16.476], [3.607, 2.278, 19.902], [7.613, 0.641, 19.776], [2.486, 0.482, 19.637], [9.15, 0.051, 18.657], [7.372, 0.323, 14.927], [9.319, 7.481, 19.286], [2.225, 5.775, 23.781], [0.855, 2.276, 22.3], [9.917, 9.275, 23.832], [4.99, 0.526, 22.014], [6.659, 9.342, 20.094], [8.118, 0.121, 16.673], [3.878, 0.701, 17.816], [10.239, 7.526, 22.017], [5.043, 9.52, 17.998], [4.992, 7.524, 22.018], [9.297, 4.916, 15.987], [10.241, 4.026, 22.016], [6.602, 7.279, 16.017], [2.225, 2.276, 23.773], [8.202, 3.278, 14.123], [8.771, 4.024, 23.409], [6.108, 2.275, 22.31], [7.654, 3.958, 19.744], [9.917, 5.775, 23.832], [7.264, 7.537, 19.349], [3.99, 9.655, 19.803], [4.991, 4.024, 22.018], [2.266, 0.523, 21.818], [5.14, 7.555, 18.774], [0.856, 5.776, 22.306], [2.225, 9.279, 23.778], [3.519, 4.023, 23.406], [7.476, 2.278, 23.788], [7.519, 4.021, 21.825], [6.446, 0.724, 18.049], [5.129, 5.469, 18.241], [10.343, 2.046, 18.466], [7.518, 0.53, 21.825], [1.182, 0.655, 18.061], [7.518, 7.525, 21.824], [4.666, 9.274, 23.829], [3.519, 0.523, 23.404], [8.84, 2.318, 19.854], [6.105, 5.774, 22.308], [0.945, 5.752, 20.138], [3.52, 7.524, 23.407], [7.475, 9.278, 23.778], [3.468, 5.054, 14.017], [2.269, 4.027, 21.819], [1.253, 9.321, 20.08], [8.77, 7.524, 23.408], [9.919, 2.274, 23.829], [10.239, 0.524, 22.014], [0.369, 9.711, 12.802], [6.489, 3.779, 18.05], [4.666, 2.272, 23.832], [6.278, 2.275, 20.146], [1.057, 2.237, 20.177], [4.953, 2.262, 18.385], [7.476, 5.776, 23.78], [2.737, 8.539, 17.581], [6.513, 5.701, 20.119], [2.268, 7.525, 21.823], [0.856, 9.275, 22.304], [8.771, 0.525, 23.408], [2.132, 7.012, 15.079], [8.815, 2.13, 16.951], [2.967, 7.635, 19.725], [0.63, 6.588, 17.768], [0.797, 5.244, 13.92], [6.462, 1.762, 13.356], [9.24, 4.883, 19.029], [5.148, 4.476, 14.416], [3.816, 3.84, 17.886], [0.336, 9.019, 17.839], [3.449, 7.675, 16.135], [1.076, 3.609, 17.997], [8.941, 9.366, 13.7], [0.951, 5.006, 16.212], [7.075, 6.286, 17.682], [8.965, 5.591, 13.804], [6.66, 5.425, 15.058], [5.749, 2.977, 15.38], [7.162, 8.828, 17.477], [5.002, 8.706, 16.029]]}, "notes_on_the_results": {"known_limit": "Where our DFT code holds a lanthanide's 4f shell in the core, it uses pslibrary's PAW files with an added f projector. That projector was set by agreement with VASP, so a repeat in VASP isn't wholly independent. "}, "run_times": ["melt and quench of 2 cells with the learned potential PET-MAD, 64 runs (164 atoms): 3,313 to 5,301 s each on 4 vCPUs (AMD EPYC, Intel Xeon).", "r²SCAN relaxation in our DFT code, 128 runs (164 atoms): 157 to 1,051 s each on 16 vCPUs (AMD EPYC, Intel Xeon).", "HSE06 single point in our DFT code, 4 runs (164 atoms): 526 to 1,251 s each on 16 vCPUs (AMD EPYC, Intel Xeon)."]}